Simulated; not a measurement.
{"material": "amorphous Sn₅₇Al₃₅Zn₈ oxide", "nominal_atomic_percent": {"Al": 12.75, "O": 63.57, "Sn": 20.77, "Zn": 2.91}, "how_its_cells_were_made": "The learned potential PET-MAD-S 1.6 cooled 6 melts of about 99 atoms (starting temperature 3400 to 3600 K) at 75 to 78 K/ps, with its pressure corrected to DFT's, to 45% of their starting temperature, and then to 300 K in a few ps. VASP, in r²SCAN+rVV10 without spin, then relaxed each glass's atoms and volume at 0 K. Springs kept the hot anions from pairing. So fast a quench leaves more disorder than a real glass has, and the composition may really crystallise or unmix.", "cell": "Number 1 of 6. One cell's values scatter about the glass's.", "atoms_in_the_cell": {"Al": 12, "O": 61, "Sn": 20, "Zn": 3}, "structure": {"method": "A learned potential's quench, last relaxed in r²SCAN+rVV10 by our DFT code.", "cubic_cell_side_angstrom": 10.379, "positions_angstrom": {"Al": [[2.42, 3.17, 4.05], [0.44, 0.17, 6.59], [8.61, 7.03, 9.5], [4.71, 8.41, 3.0], [3.18, 7.17, 0.68], [2.17, 3.97, 9.41], [2.54, 10.07, 4.63], [2.53, 1.13, 8.19], [4.23, 4.48, 1.79], [10.3, 4.53, 3.99], [9.62, 4.3, 10.0], [9.66, 7.47, 3.17]], "O": [[3.99, 3.37, 3.09], [3.16, 3.94, 5.58], [7.16, 7.96, 9.13], [1.49, 9.97, 7.93], [4.26, 1.28, 7.37], [4.01, 6.92, 7.34], [9.7, 1.46, 7.0], [1.5, 7.08, 6.82], [4.36, 8.49, 1.17], [8.85, 0.52, 2.1], [10.17, 5.03, 5.73], [7.1, 0.21, 7.2], [3.34, 9.41, 6.12], [6.34, 3.05, 7.9], [8.59, 8.58, 4.07], [1.64, 2.24, 9.38], [9.75, 8.37, 9.43], [0.56, 7.4, 4.38], [9.32, 5.76, 3.01], [1.53, 7.35, 1.69], [6.8, 4.74, 3.67], [9.23, 8.23, 1.65], [5.73, 2.08, 5.12], [0.86, 4.57, 0.04], [9.11, 3.31, 3.23], [1.7, 1.72, 6.76], [3.95, 0.87, 1.66], [5.91, 4.51, 1.09], [3.17, 1.31, 4.36], [8.15, 3.33, 6.12], [4.17, 6.16, 9.98], [1.4, 2.3, 2.52], [0.79, 0.0, 4.79], [2.96, 8.86, 3.44], [4.3, 7.04, 4.32], [3.6, 6.07, 2.06], [9.57, 9.08, 6.71], [8.66, 5.73, 0.27], [3.21, 0.45, 9.71], [6.39, 7.53, 2.88], [6.24, 8.5, 5.87], [1.65, 4.9, 3.62], [5.67, 9.95, 3.4], [8.48, 3.31, 0.66], [0.98, 0.07, 1.26], [5.86, 1.8, 10.19], [6.64, 2.14, 2.54], [9.1, 6.25, 7.99], [6.76, 9.95, 0.79], [7.98, 6.47, 5.73], [4.78, 9.09, 8.63], [5.81, 5.02, 6.17], [3.87, 3.87, 8.32], [9.09, 3.67, 8.39], [6.53, 5.37, 8.84], [8.48, 1.03, 4.62], [1.46, 4.5, 7.85], [2.21, 8.02, 9.77], [8.49, 0.91, 9.44], [0.65, 2.89, 4.74], [3.46, 3.58, 0.42]], "Sn": [[4.7, 3.16, 6.55], [7.47, 2.79, 4.33], [5.42, 7.06, 8.77], [7.99, 1.95, 7.8], [6.19, 6.54, 4.77], [4.86, 1.5, 3.3], [5.36, 3.74, 9.65], [10.18, 1.36, 3.48], [2.23, 1.57, 0.83], [2.35, 6.79, 3.53], [0.38, 3.26, 6.77], [5.2, 9.95, 6.76], [7.66, 4.99, 7.16], [9.97, 7.05, 6.28], [7.83, 4.81, 1.93], [2.62, 8.34, 7.83], [7.54, 9.25, 2.52], [0.58, 8.7, 0.54], [7.64, 1.49, 0.79], [4.86, 10.19, 0.15]], "Zn": [[8.0, 9.65, 5.58], [2.76, 5.48, 6.77], [8.39, 9.51, 8.53]]}}, "density": {"method": "The volume that VASP's r²SCAN+rVV10 gave after the learned potential's quench.", "known_error": "It was 4% from the measured density (root mean square) in 45 oxide glasses and dense films.", "g_per_cm3": 5.75}, "thermal_conductivity": {"method": "Calculated by the harmonic theory of Allen and Feldman, in r²SCAN+rVV10 without spin, by our plane-wave PAW DFT code. That relaxed the cell's atoms again at its volume, to 0.003 eV/Å, and found its force constants by perturbation theory, at 500 eV and Γ. They were interpolated to 4×4×4 wavevectors, with the long-ranged forces of the Born charges. A mode's diffusivity sums its couplings to the others by the heat flux, and we gave that sum's delta function a Gaussian's standard deviation of 1.3 meV, which is four spacings of the lower half of the modes. The modes have Bose–Einstein statistics, and the structure is frozen at every temperature. Anharmonicity, the long free paths of sound waves, any electrons' heat and a film's interfaces are left out.", "known_error": "It usually reads low, and it failed its check on films. For about 55 bulk oxide glasses at room temperature, it gave a median 0.8 of the measured value, and 0.65 to 1.1 for eight in ten. About a quarter of those were measured as diffusivities, which we multiplied by our own heat capacities. For 19 oxide and nitride films the median was 0.8 too, but that range was 0.5 to 1.6, and it predicted the changes between one laboratory's films no better than assuming none. In–Zn and In–Ga–Zn oxides read 0.45 to 0.75, and no oxide of Hf or Zr could be checked. Other temperatures are nearly unchecked, and the cold values can be much lower still, as Si₃N₄'s was at 100 K.", "at_300_k_w_per_m_k": 0.89, "along_x_y_and_z_at_300_k_w_per_m_k": [0.901, 0.881, 0.89], "by_temperature_w_per_m_k": {"100 K": 0.426, "150 K": 0.602, "200 K": 0.731, "250 K": 0.824, "300 K": 0.89, "400 K": 0.974, "500 K": 1.02, "600 K": 1.05}}, "dielectric_response": {"method": "Perturbation theory in r²SCAN+rVV10 by our DFT code, on a shifted 2×2×2 mesh, with the ions' part from the harmonic modes at Γ. One soft mode can dominate that part in a cell.", "known_error": "These weren't themselves checked against measurements. In 356 oxide cells both constants were a median 2% above those of a method in VASP, whose static constant erred by about 25% against measured oxides. That one was 1.6 to 1.8 times too high for five of nine films with much La or Zr, and only 0.4 to 0.6 of the four highest measured constants, those of Nb₂O₅, SrTa₂O₆, LaLuO₃ and a bismuth borate.", "electronic_dielectric_constant": 3.93, "static_dielectric_constant": 12.5, "mean_born_charges_e": {"Al": 2.92, "O": -2.03, "Sn": 4.09, "Zn": 2.26}}, "run_times": ["r²SCAN+rVV10 relaxation, perturbation theory with a field and Allen–Feldman sums in our DFT code (96 atoms): 492 s on 16 vCPUs (AMD EPYC)."]}